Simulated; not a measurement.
{"formula": "MgNbCo2", "space_group": "Fm-3m", "property": "altermagnetism and spin splitting", "method": {"name": "r²SCAN", "program": "dft", "known_error": "Its classing of a given order agreed with a second analysis for all 137 antiferromagnets in our tests, so it is as sure as the calculated order and structure."}, "notes": ["The remaining notes are on the crystal's structure and ground state.", "r²SCAN puts the magnetic metals Cr, Fe and Co too low in energy beside many of their compounds, so one that has been made can seem unstable, most of all where that element is among its competing phases.", "r²SCAN can give a metal moments that are too large, or that the real one lacks, and can choose the wrong order."], "caution": "The crystal's structure or ground state is in some doubt; see the notes after the results.", "structure": {"cell": {"a": 6.064}, "sites": [["Mg", "4a", 0, 0, 0], ["Nb", "4b", 0.5, 0.5, 0.5], ["Co", "8c", 0.25, 0.25, 0.25]], "relaxed_in": "r²SCAN", "starting_structure": "a calculated one from the Alexandria database"}, "values": {"is_altermagnet": false, "largest_spin_moment_within_a_sphere_μB": 1.4}, "ground_state": {"method": "r²SCAN", "program": "dft", "energy_above_hull_meV_per_atom": 12, "magnetic_order": "antiferromagnetic"}, "notes_on_the_results": {"notes": ["In the calculated order, spins are opposed in 1/3 of the Co–Co pairs at 3.03 Å and in 2/3 at 4.29 Å. The real crystal's pattern can be another.", "It isn't an altermagnet, since a translation takes one spin's atoms to the other's, which makes the two spins' bands the same at every k-point. None of the orders that were searched is one.", "The remaining notes are on the crystal's structure and ground state.", "In its magnetic order, a distortion strains the crystal by up to 2.2%, which is averaged out in the structure that is given."]}}